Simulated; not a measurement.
{"formula": "La6Au3N2", "space_group": "I4/mmm", "property": "Bader charges", "method": {"name": "r²SCAN, with Bader's analysis of the density", "program": "our DFT code", "known_error": "In our tests on over 100 crystals, our DFT code's and VASP's mean charges of an element differed by 0.01 e in the median, and by about 0.3 e at most, in perchlorates, where our DFT code's match a calculation with all the electrons."}, "notes": ["Sites are numbered by element in the order of the structure's list, and are given only where an element's atoms differ by 0.05 e or more.", "A Bader charge is not an oxidation state: in a salt it's usually smaller, and in an alloy it also counts how the atoms share the space.", "Our own script averages the atoms' charges, and gives any maximum of the density on a bond between two like atoms of a non-metal or metalloid to those atoms.", "Electrons between the atoms, as in an electride, count as an atom's unless the density has a maximum there.", "The values leave out spin–orbit coupling."], "structure": {"cell": {"a": 4.943, "c": 24.357}, "sites": [["La", "4e", 0, 0, 0.299], ["La", "8g", 0, 0.5, 0.0841], ["Au", "2a", 0, 0, 0], ["Au", "4e", 0, 0, 0.1726], ["N", "4e", 0, 0, 0.3928]], "relaxed_in": "r²SCAN", "starting_structure": "a calculated one from the Alexandria database"}, "values": {"mean_charges_e": {"La": 1.51, "Au": -1.84, "N": -1.76}, "charges_of_unlike_sites_e": {"Au1": -1.96, "Au2": -1.79}, "mean_basin_volumes_Å3": {"La": 24.2, "Au": 39.9, "N": 16.4}}, "ground_state": {"method": "r²SCAN", "program": "our DFT code", "energy_above_hull_meV_per_atom": 87, "magnetic_order": "none"}, "run_times": {"this_property": ["Our DFT code, r²SCAN single point with Bader charges (11 atoms, 288 k-points): 42 s on 4 vCPUs (AMD EPYC)."]}}